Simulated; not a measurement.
{"material": "amorphous SiO₂/largely crystalline HfO₂ with an oxide layer of 75% Ta and 25% Zr", "family": "dipole layers between amorphous silica and largely crystalline hafnia", "design": {"dopant": "Zr", "codopant": "Ta", "share": 75}, "added_cations_1e14_per_cm2": {"Ta": 5.44, "Zr": 1.81}, "method": "Learned potentials made this structure. NEP89 quenched the two films, and PET-MAD relaxed them, and then, with every mass set to 25 u, melted the middle of the stack at 5000 K, held it at 3200 K for 4.5 ps, cooled it to 1400 K in 9 ps and then to 100 K, and relaxed it. r²SCAN at 500 eV (PAW, Γ point, dipole correction) then relaxed it for up to 12 steps, towards 0.12 eV/Å. Atoms tagged 0 stayed where the potentials put them, and those tagged 2 moved as one body. The undoped stacks' and crystalline oxides' values were calculated beforehand in the DFT code, with the same PAW files. A threshold shift is the vacuum step of a blank, which is the same stack with a layer of HfO₂, less this stack's.", "check_against_measurements": "This method missed its check: for six elements, differences between mean shifts were 0.32 V off, where 0.25 was allowed and predicting no change gives 0.44. That supports a large change's direction, and not its size. The other quantities are unchecked. No measured shift was compared for Zr.", "limits": "There is no silicon channel, gate metal or fixed charge, and the layer was put at the interface by hand. The potentials have no explicit long-range electrostatics. PET-MAD's energies favour large dipoles more than r²SCAN's do, so it probably exaggerates differences between layers. The slab's free faces can set its gap. The melt's height is fixed by an assumed volume for each oxide, which the added thickness mostly repeats.", "note": "This is one small glass. Its step scatters from glass to glass by 0.6 to 1.2 V, depending on the layer, so only the mean of many is a prediction. A state's shares are as the DFT code divides it among the atoms, and another division would give other shares.", "zero_of_the_shifts": "The blank only adds HfO₂ to HfO₂, which should shift nothing, yet its vacuum step lies 0.26 ± 0.05 V from that of the stack with no layer, for an unknown cause. So the zero of these shifts is unsure by about that much, and those from the blank were mostly more negative than the measured ones. This layer's mean shift is negative from the blank and positive from the stack with no layer, so the calculation doesn't show which way it moves a threshold.", "threshold_shift_of_all_cells_V": {"mean": -0.092, "standard_error": 0.071, "cells": 126, "mean_from_the_stack_with_no_layer": 0.18}, "r2SCAN": {"vacuum_step_hafnia_less_silica_eV": -1.241, "slab_gap_eV": 3.706, "highest_filled_state_shares": {"Si": 0.0, "O": 0.95, "Hf": 0.04, "Ta": 0.0, "Zr": 0.0}, "lowest_empty_state_shares": {"Si": 0.0, "O": 0.38, "Hf": 0.05, "Ta": 0.55, "Zr": 0.02}, "threshold_shift_V": -0.163, "largest_force_left_eV_per_angstrom": 0.143, "dopants": {"Ta": {"effective_coordination_number": 4.78, "oxygen_bond_angstrom": 1.911, "share_of_its_oxygens_on_Si": 0.15, "share_of_its_oxygens_on_Hf": 0.56}, "Zr": {"effective_coordination_number": 5.05, "oxygen_bond_angstrom": 2.054, "share_of_its_oxygens_on_Si": 0.0, "share_of_its_oxygens_on_Hf": 0.55}}, "Si_O_Si_bridges": 46, "oxygens_on_one_Si": 4, "O_O_bonds": 0}, "structure_from_the_learned_potentials": {"cell_angstrom": [10.5, 10.5, 30.0], "elements": "Si O Si O O Si Si O Si O O O O Si O Si O O O O Si O Si O O Si Si Si O O O O Si O O Si O O O Si O O O Si O Si O O O O O O O Si Si O O O O O O O Si Si Si O Si O O Si O O O Hf O O O Hf Hf O Hf O O O O O O O O O O Hf O O O Hf O O O Hf O O O O O Hf O O O Hf O Hf O Hf Hf O Hf O O O O O Hf Hf O Hf Hf O O O Hf O Hf Hf O O Hf O O O Hf O Hf Hf O Ta O O O Zr O Ta O O O O O Ta Ta O Ta Zr O O O O O O Ta O O", "tags": "000011000110111111111010000111101010110101001101010011001110000000001100122111212212122122211111112122112221221221221211122211112212211221222111111111111111111111111111111", "positions_angstrom": [[4.75, 7.036, 8.834], [2.42, 5.132, 6.088], [0.911, 1.338, 6.353], [9.968, 1.146, 5.584], [3.657, 0.806, 17.124], [7.394, 5.711, 9.45], [4.015, 5.354, 6.465], [6.361, 6.863, 9.044], [9.177, 10.267, 6.017], [10.354, 8.209, 10.133], [6.759, 0.204, 12.579], [8.077, 5.046, 8.186], [3.348, 5.521, 13.416], [3.678, 0.63, 10.787], [6.645, 4.53, 10.26], [0.305, 8.228, 11.707], [3.007, 4.818, 10.561], [9.792, 7.224, 12.502], [4.349, 0.775, 9.317], [2.257, 8.698, 9.46], [1.673, 4.705, 9.62], [4.184, 5.686, 8.074], [3.05, 8.306, 10.825], [8.884, 2.545, 8.298], [4.571, 6.675, 5.677], [6.017, 2.934, 6.44], [1.333, 4.062, 6.681], [6.31, 1.433, 11.684], [0.316, 9.806, 12.116], [7.58, 5.363, 12.6], [3.802, 9.611, 11.396], [9.097, 10.41, 7.657], [0.656, 3.455, 12.161], [2.568, 8.235, 5.696], [2.08, 0.953, 10.812], [8.727, 3.839, 7.325], [7.042, 2.786, 12.235], [6.8, 1.211, 10.126], [7.56, 3.459, 6.236], [8.274, 6.8, 11.972], [10.188, 4.301, 6.688], [6.311, 1.121, 16.948], [1.618, 2.688, 5.847], [0.97, 7.788, 9.049], [1.235, 6.201, 9.191], [0.524, 0.693, 11.285], [4.386, 8.223, 7.773], [0.136, 1.927, 12.25], [6.209, 0.022, 7.692], [9.946, 0.726, 10.069], [0.701, 8.116, 7.515], [10.209, 9.089, 5.496], [0.555, 4.03, 10.622], [3.402, 4.541, 12.122], [6.171, 10.5, 6.062], [0.667, 1.459, 7.952], [8.481, 6.372, 10.426], [4.991, 4.254, 12.176], [4.168, 7.247, 10.333], [5.818, 1.536, 5.601], [7.659, 10.104, 5.487], [1.819, 3.884, 8.203], [4.148, 8.184, 6.151], [5.887, 1.155, 8.802], [1.2, 8.951, 6.21], [4.926, 4.071, 6.048], [9.696, 1.158, 8.543], [5.078, 9.391, 5.561], [10.191, 4.269, 13.2], [6.558, 4.285, 11.846], [1.77, 10.483, 6.222], [5.759, 2.565, 8.011], [6.707, 7.862, 20.86], [4.299, 2.562, 24.089], [0.298, 9.566, 22.501], [6.735, 4.206, 20.782], [9.343, 9.169, 18.458], [5.41, 9.66, 20.428], [6.964, 7.812, 22.986], [1.474, 9.668, 19.07], [4.301, 6.06, 24.088], [3.155, 0.812, 24.511], [6.625, 0.892, 20.836], [5.598, 7.81, 24.459], [1.957, 5.704, 15.585], [0.3, 6.064, 22.5], [5.549, 9.564, 22.502], [6.526, 6.133, 18.881], [0.346, 4.312, 24.456], [8.074, 2.562, 22.697], [8.077, 6.062, 22.696], [2.721, 4.247, 19.184], [1.467, 2.495, 18.922], [9.402, 7.827, 20.586], [4.221, 4.289, 20.629], [5.164, 6.127, 20.426], [9.372, 4.28, 20.548], [1.422, 0.874, 20.898], [8.405, 4.312, 24.508], [10.5, 5.987, 20.369], [5.546, 2.563, 22.502], [3.157, 7.813, 24.51], [9.439, 0.844, 20.281], [1.481, 7.63, 20.692], [0.295, 2.561, 22.498], [9.55, 2.561, 24.085], [3.154, 4.313, 24.513], [4.668, 1.542, 11.715], [5.596, 4.311, 24.458], [9.553, 9.561, 24.089], [4.118, 0.808, 20.658], [9.55, 6.061, 24.086], [0.348, 0.813, 24.458], [7.877, 4.506, 19.135], [1.714, 4.312, 22.985], [2.827, 9.563, 22.698], [2.703, 0.835, 19.209], [5.549, 6.062, 22.501], [3.835, 2.906, 15.051], [9.082, 6.13, 18.693], [1.439, 4.334, 20.883], [8.407, 0.814, 24.513], [4.301, 9.562, 24.087], [6.964, 0.812, 22.987], [10.176, 4.563, 16.096], [10.414, 9.658, 20.345], [4.625, 2.541, 16.924], [3.923, 9.532, 18.858], [2.824, 2.563, 22.7], [2.828, 6.061, 22.699], [5.405, 2.511, 20.469], [5.597, 0.814, 24.46], [1.713, 0.811, 22.984], [6.252, 6.753, 15.93], [4.204, 7.935, 20.701], [8.076, 9.562, 22.705], [1.715, 7.812, 22.984], [4.885, 7.851, 16.832], [8.406, 7.809, 24.512], [0.348, 7.813, 24.457], [6.963, 4.312, 22.984], [3.542, 6.178, 19.154], [7.858, 7.828, 19.155], [0.009, 2.501, 20.349], [2.238, 3.457, 12.558], [2.741, 7.996, 19.248], [7.665, 7.957, 16.959], [7.362, 8.076, 12.208], [2.045, 7.602, 17.597], [0.685, 6.302, 16.88], [5.299, 5.038, 15.713], [7.96, 2.067, 17.05], [8.084, 5.952, 15.172], [1.041, 5.429, 18.686], [1.88, 7.728, 11.821], [9.023, 2.888, 18.396], [6.526, 3.298, 18.054], [9.028, 4.469, 14.732], [3.521, 4.732, 15.184], [6.472, 9.418, 18.721], [6.724, 9.2, 13.751], [5.138, 9.78, 17.033], [3.348, 4.158, 17.191], [5.921, 7.518, 14.221], [5.571, 9.954, 15.045], [9.071, 0.619, 16.644], [8.288, 9.328, 14.738], [10.417, 8.029, 16.043], [9.075, 9.148, 16.533], [7.996, 3.0, 15.409], [4.064, 2.519, 18.909]]}, "structure_after_r2SCAN": {"cell_angstrom": [10.5, 10.5, 30.0], "elements": "Si O Si O O Si Si O Si O O O O Si O Si O O O O Si O Si O O Si Si Si O O O O Si O O Si O O O Si O O O Si O Si O O O O O O O Si Si O O O O O O O Si Si Si O Si O O Si O O O Hf O O O Hf Hf O Hf O O O O O O O O O O Hf O O O Hf O O O Hf O O O O O Hf O O O Hf O Hf O Hf Hf O Hf O O O O O Hf Hf O Hf Hf O O O Hf O Hf Hf O O Hf O O O Hf O Hf Hf O Ta O O O Zr O Ta O O O O O Ta Ta O Ta Zr O O O O O O Ta O O", "tags": "000011000110111111111010000111101010110101001101010011001110000000001100122111212212122122211111112122112221221221221211122211112212211221222111111111111111111111111111111", "positions_angstrom": [[4.75, 7.036, 8.834], [2.42, 5.132, 6.088], [0.911, 1.338, 6.353], [9.968, 1.146, 5.584], [3.613, 1.232, 17.062], [7.407, 5.722, 9.46], [4.015, 5.354, 6.465], [6.361, 6.863, 9.044], [9.177, 10.267, 6.017], [10.351, 8.204, 10.132], [6.77, 0.177, 12.517], [8.077, 5.046, 8.186], [3.452, 5.69, 13.242], [3.688, 0.635, 10.794], [6.697, 4.542, 10.3], [0.304, 8.258, 11.705], [3.086, 4.773, 10.515], [9.798, 7.252, 12.519], [4.359, 0.768, 9.325], [2.245, 8.717, 9.464], [1.719, 4.709, 9.617], [4.184, 5.686, 8.074], [3.042, 8.319, 10.824], [8.884, 2.545, 8.298], [4.571, 6.675, 5.677], [6.017, 2.934, 6.44], [1.333, 4.062, 6.681], [6.332, 1.438, 11.662], [0.315, 9.839, 12.105], [7.623, 5.37, 12.649], [3.799, 9.617, 11.401], [9.097, 10.41, 7.657], [0.706, 3.514, 12.18], [2.568, 8.235, 5.696], [2.094, 0.974, 10.813], [8.727, 3.839, 7.325], [7.096, 2.76, 12.233], [6.818, 1.223, 10.108], [7.56, 3.459, 6.236], [8.269, 6.819, 12.013], [10.188, 4.301, 6.688], [6.219, 1.795, 16.781], [1.618, 2.688, 5.847], [0.97, 7.788, 9.049], [1.284, 6.211, 9.196], [0.536, 0.737, 11.291], [4.386, 8.223, 7.773], [0.186, 1.982, 12.261], [6.209, 0.022, 7.692], [9.951, 0.764, 10.08], [0.701, 8.116, 7.515], [10.209, 9.089, 5.496], [0.598, 4.073, 10.635], [3.473, 4.547, 12.089], [6.171, 10.5, 6.062], [0.667, 1.459, 7.952], [8.454, 6.429, 10.455], [5.053, 4.214, 12.206], [4.156, 7.257, 10.326], [5.818, 1.536, 5.601], [7.659, 10.104, 5.487], [1.819, 3.884, 8.203], [4.148, 8.184, 6.151], [5.887, 1.155, 8.802], [1.2, 8.951, 6.21], [4.926, 4.071, 6.048], [9.696, 1.158, 8.543], [5.078, 9.391, 5.561], [10.275, 4.36, 13.216], [6.623, 4.27, 11.883], [1.77, 10.483, 6.222], [5.759, 2.565, 8.011], [6.831, 8.374, 20.812], [4.415, 3.112, 24.076], [0.415, 10.115, 22.488], [6.832, 4.854, 20.844], [9.531, 9.606, 18.453], [5.577, 10.226, 20.397], [7.081, 8.361, 22.973], [1.628, 10.177, 19.084], [4.417, 6.61, 24.075], [3.272, 1.362, 24.498], [6.748, 1.419, 20.834], [5.714, 8.36, 24.446], [2.432, 6.647, 15.351], [0.417, 6.614, 22.488], [5.665, 10.114, 22.489], [6.641, 6.564, 18.765], [0.462, 4.861, 24.442], [8.191, 3.111, 22.684], [8.193, 6.612, 22.682], [2.799, 4.802, 19.14], [1.552, 3.029, 18.911], [9.529, 8.377, 20.635], [4.345, 4.795, 20.559], [5.315, 6.621, 20.395], [9.524, 4.78, 20.626], [1.542, 1.411, 20.881], [8.521, 4.862, 24.496], [10.641, 6.536, 20.37], [5.662, 3.113, 22.489], [3.273, 8.362, 24.497], [9.562, 1.339, 20.25], [1.612, 8.178, 20.701], [0.412, 3.11, 22.485], [9.666, 3.11, 24.072], [3.27, 4.862, 24.5], [4.691, 1.545, 11.713], [5.712, 4.861, 24.445], [9.669, 10.111, 24.076], [4.264, 1.388, 20.582], [9.666, 6.61, 24.073], [0.465, 1.363, 24.445], [8.056, 4.966, 19.262], [1.83, 4.862, 22.972], [2.943, 10.113, 22.686], [2.803, 1.375, 19.187], [5.665, 6.611, 22.488], [3.694, 3.393, 14.99], [9.172, 6.615, 18.85], [1.573, 4.901, 20.839], [8.523, 1.364, 24.5], [4.417, 10.112, 24.074], [7.08, 1.362, 22.974], [10.584, 5.238, 15.958], [10.56, 10.167, 20.348], [4.483, 2.966, 16.794], [4.083, 10.09, 18.878], [2.94, 3.113, 22.687], [2.944, 6.611, 22.686], [5.54, 3.067, 20.365], [5.713, 1.363, 24.447], [1.829, 1.361, 22.97], [6.41, 7.01, 16.241], [4.359, 8.468, 20.685], [8.192, 10.112, 22.692], [1.832, 8.362, 22.971], [5.135, 8.301, 16.985], [8.523, 8.359, 24.499], [0.464, 8.363, 24.444], [7.079, 4.862, 22.971], [3.701, 6.707, 19.144], [8.032, 8.326, 19.171], [0.124, 3.003, 20.347], [2.287, 3.524, 12.567], [2.915, 8.538, 19.283], [7.896, 8.292, 17.019], [7.349, 8.068, 12.341], [2.41, 8.274, 17.521], [1.157, 6.939, 16.754], [5.44, 5.274, 15.855], [7.99, 2.5, 17.218], [8.184, 6.295, 15.202], [1.2, 6.128, 18.653], [1.869, 7.749, 11.818], [9.19, 3.403, 18.415], [6.693, 3.516, 18.541], [9.266, 4.898, 14.794], [3.68, 5.262, 15.113], [6.651, 10.005, 18.655], [6.797, 9.305, 13.828], [5.23, 10.25, 17.012], [3.194, 4.723, 17.063], [5.973, 7.711, 14.502], [5.679, 10.238, 15.054], [8.969, 1.002, 16.729], [8.388, 9.596, 14.737], [10.63, 8.546, 16.033], [9.201, 9.551, 16.531], [8.279, 3.522, 15.679], [4.103, 3.082, 18.803]]}, "run_times": ["melt and quench of 2 cells with the learned potential PET-MAD, 64 runs (171 atoms): 2,105 to 7,622 s each on 4 vCPUs (AMD EPYC, Intel Xeon).", "r²SCAN relaxation, 127 runs (171 atoms): 131 to 678 s each on 16 vCPUs (AMD EPYC, Intel Xeon).", "HSE06 single point, 4 runs (171 atoms): 549 to 724 s each on 16 vCPUs (AMD EPYC)."]}